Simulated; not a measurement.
{"formula": "CaPd2Si2", "space_group": "I4/mmm", "property": "surface energy and work function", "of": {"face": "(0 0 1)", "termination": "half a plane of Ca, with Si at 1.20 Å beneath it as cut"}, "method": {"name": "r²SCAN on a slab", "program": "dft", "known_error": "In our r²SCAN tests, work functions were 0.2 eV too low on average and up to 0.7 (37 faces of 16 crystals), and five elements' mean surface energies within 21% of measurement; compounds' are untested."}, "notes": ["The surface stress is rough: in our test on one face of a metal, it went from 0.8 to 1.9 N/m with the mesh and the thickness.", "The cut leaves half of one plane on each side, and a face that ends in a whole plane can have very different values.", "The cut breaks 22.8 Ca–Pd (3.24 Å), 22.8 Ca–Si (3.19 Å) and 5.7 Si–Si (2.39 Å) bonds per nm², for the two new faces together.", "The slab is bare and stoichiometric. A learned potential (PET-OMat) chose its cut and starting positions, from which r²SCAN relaxed it. A reconstruction may have been missed, and no other thickness was tried."], "structure": {"cell": {"a": 4.189, "c": 9.892}, "sites": [["Ca", "2a", 0, 0, 0], ["Pd", "4d", 0, 0.5, 0.25], ["Si", "4e", 0, 0, 0.3792]], "relaxed_in": "r²SCAN", "starting_structure": "a calculated one from the Materials Project", "slab": {"atoms": 30, "thickness_A": 14.8, "surface_cell": {"a": 4.19, "b": 8.38, "gamma": 90.0}}}, "values": {"surface_energy_J_per_m2": 1.4, "work_function_eV": 2.46, "tensile_surface_stress_averaged_over_directions_N_per_m": -0.2, "outer_atoms_move_out_from_slab_middle_A": {"Ca": -0.28}}, "ground_state": {"method": "r²SCAN", "program": "dft", "energy_above_hull_meV_per_atom": 0, "magnetic_order": "none"}, "notes_on_the_results": {"notes": ["Another cut of this face gives 1.34 J/m², as the mean of its two sides."]}, "run_times": {"this_property": ["The learned potential PET-OMat, first guess at the structure, which DFT may not use (5 atoms): 10 s on 4 vCPUs (AMD EPYC).", "The learned potential PET-OMat, screening and relaxations of candidate slabs, 3 runs (at most 112 atoms): from 31 s (1 face) to 1.9 min (13 faces) on 16 vCPUs (AMD EPYC), summing to 3.0 min.", "r²SCAN relaxation in a fixed cell, 5 runs (cell with vacuum, 4 steps): from 56 s (15 atoms, 81 k-points) to 5.5 min (40 atoms, 35 k-points) on 16 vCPUs, summing to 14 min.", "r²SCAN single point, 6 runs: from 34 s (10 atoms, 1,274 k-points) to 2.9 min (40 atoms, 70 k-points, cell with vacuum) on 16 vCPUs, summing to 7.6 min.", "r²SCAN single point, 4 runs: from 39 s to 70 s (both of those: 5 atoms, 2,366 k-points) on 4 vCPUs (Intel Xeon), summing to 3.6 min.", "Together these used 6.7 vCPU-hours.", "These runs were for 5 cuts of its faces together."]}}